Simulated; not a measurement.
{"formula": "Tl2LaYS4", "space_group": "P2/m", "property": "relaxed structure and formation energy", "method": {"name": "r²SCAN+rVV10", "program": "our DFT code"}, "notes": ["A learned potential took the relaxation's first steps, and DFT finished it. No distortion of lower symmetry was looked for, except any that an order of spins or orbitals brings, so the crystal may be unstable against one.", "The values with spin–orbit coupling rest on a further run, with no atom moved. All the others leave it out. In our tests on six compounds, our DFT code and VASP differed by 0.01 eV per atom on average in the coupling's effect on the formation energy.", "The hull is built from a list of measured and predicted phases of these elements, in the same method. Most of those were relaxed by a learned potential and then loosely by DFT, which in a few left the potential's cell as it was.", "In our tests the cohesive energies of 22 transition metals missed by 0.4 eV per atom on average, and a compound carries its elements' errors in proportion.", "Without spin–orbit coupling, which lowers free atoms of Tl, Pb, Bi and Po, the cohesive energy is too high.", "A label such as Tl1 counts that element's sites, in the structure's order.", "Our list of phases has no other structure of this formula, so none was compared.", "The gap in r²SCAN+rVV10 is typically 20 to 30% too narrow, by our tests.", "With spin–orbit coupling a gap in r²SCAN+rVV10 is usually too narrow, so it needn't be nearer the real one than the gap without."], "values": {"formation_energy_eV_per_atom": -1.726, "energy_above_hull_meV_per_atom": 17, "cohesive_energy_eV_per_atom": 4.92, "band_gap_eV": 1.88, "gap_is_direct": false, "least_direct_gap_eV": 2.11, "density_g_per_cm3": 5.81, "volume_Å3_per_atom": 27.3, "magnetic_order": "none", "formation_energy_with_spin_orbit_eV_per_atom": -1.687, "band_gap_with_spin_orbit_eV": 1.73, "least_direct_gap_with_spin_orbit_eV": 2.09, "dimensions_of_bonding": 3, "is_polar": false, "nearest_neighbours_Å": {"Y–S": 2.76, "La–S": 2.87, "Tl–S": 3.19}, "neighbours": {"Tl1": "6 S (4 at 3.28 and 2 at 3.29 Å) [TlS₆ octahedron, angles 78 to 102°]", "Tl2": "6 S (2 at 3.19 and 4 at 3.20 Å) [TlS₆ octahedron, angles 77 to 103°]", "La": "6 S (4 at 2.87 and 2 at 2.88 Å) [LaS₆ octahedron, angles 84 to 96°]", "Y": "6 S (2 at 2.76 and 4 at 2.78 Å) [YS₆ octahedron, angles 84 to 96°]", "S1": "1 Y at 2.76 Å, 2 La at 2.87 Å and 3 Tl (2 at 3.20 and 1 at 3.29 Å)", "S2": "2 Y at 2.78 Å, 1 La at 2.88 Å and 3 Tl (1 at 3.19 and 2 at 3.28 Å)"}, "lowest_mixture_of_other_formulas": [{"formula": "TlLa5S8", "space_group": "I-4", "share_of_atoms": 0.35, "formation_energy_eV_per_atom": -2.313, "structure_is_from": "the Materials Project"}, {"formula": "Tl3YS3", "space_group": "P2_1/m", "share_of_atoms": 0.35, "formation_energy_eV_per_atom": -1.178, "structure_is_from": "Alexandria"}, {"formula": "TlYS2", "space_group": "R-3m", "share_of_atoms": 0.3, "formation_energy_eV_per_atom": -1.736, "structure_is_from": "the Materials Project"}], "energy_above_that_mixture_meV_per_atom": 17}, "structure": {"cell": {"a": 7.15, "b": 4.121, "c": 7.783, "beta": 107.75}, "sites": [["Tl", "1a", 0, 0, 0], ["Tl", "1e", 0.5, 0.5, 0], ["La", "1f", 0, 0.5, 0.5], ["Y", "1g", 0.5, 0, 0.5], ["S", "2m", 0.2476, 0, 0.7063], ["S", "2n", 0.2771, 0.5, 0.298]], "relaxed_in": "r²SCAN+rVV10", "before_relaxation": {"source": "a calculated one from the Alexandria database", "space_group": "P2/m", "cell": {"a": 7.21, "b": 4.161, "c": 7.855, "beta": 107.78}, "sites": [["Tl", "1a", 0, 0, 0], ["Tl", "1e", 0.5, 0.5, 0], ["La", "1f", 0, 0.5, 0.5], ["Y", "1g", 0.5, 0, 0.5], ["S", "2m", 0.2457, 0, 0.703], ["S", "2n", 0.277, 0.5, 0.3004]]}}, "notes_on_the_results": {"notes": ["Through its 6 S, Tl1 shares edges with 6 Tl, 4 La and 2 Y, and corners with 6 Y. Through its 6 S, Tl2 shares edges with 6 Tl, 2 La and 4 Y, and corners with 6 La. Through its 6 S, La shares edges with 6 Tl, 2 La and 4 Y, and corners with 6 Tl. Through its 6 S, Y shares edges with 6 Tl, 4 La and 2 Y, and corners with 6 Tl.", "The formation energy is relative to hcp Tl, double hcp La, hcp Y (ferromagnetic in r²SCAN+rVV10, unlike the real metal; the moments lower that metal by about 40 meV per Y atom) and orthorhombic S₈.", "No moments survive from a start with parallel spins.", "The band gap is indirect, from the zone-boundary point k = (0, 0, 0.5) to the zone-boundary point k = (0.5, 0.5, −0.5). The least direct gap lies at the zone-boundary point k = (0, 0, 0.5). Here k is in the reciprocal axes of the conventional cell."], "on_the_method": {"known_error": "On compounds with a large volume per atom in our tests, it missed measured formation enthalpies by 0.06 eV per atom and volumes by 1.7% on average. Its competing phases and elements may have used any of our builds. Put on one zero, their energies agreed within 0.13 meV per atom in nine of ten, but about one magnetic run in fifty ended in another state."}}, "run_times": {"relaxation_and_ground_state": ["The learned potential PET-MAD, first guess at the structure, which DFT may not use (8 atoms): 10 s on 4 vCPUs (AMD EPYC).", "Our DFT code, r²SCAN+rVV10 single point, 2 runs (8 atoms): 8 s (32 k-points) and 16 s (48 k-points, spin-polarised) on 4 vCPUs (Intel Xeon).", "Our DFT code, r²SCAN+rVV10 relaxation (8 atoms, 48 k-points, 5 steps): 15 s on 4 vCPUs (Intel Xeon).", "Our DFT code, r²SCAN+rVV10 relaxation (8 atoms, 168 k-points, 2 steps): 6 s on 16 vCPUs (Intel Xeon).", "Our DFT code, r²SCAN+rVV10 single point with band energies (8 atoms, 48 k-points, bands at 113 k-points): 5 s on 16 vCPUs (Intel Xeon).", "Our DFT code, r²SCAN+rVV10 single point with band energies, 2 runs (8 atoms, 48 k-points): 3 s (bands at 8 k-points) and 5 s (bands at 33 k-points) on 4 vCPUs (AMD EPYC).", "Our DFT code, r²SCAN+rVV10+SOC single point with band energies, 2 runs (8 atoms, 32 k-points): 8 s (with a search for the band edges over many further k-points) and 10 s (bands at 12 k-points) on 16 vCPUs (Intel Xeon).", "Together these used 12 vCPU-minutes."]}}